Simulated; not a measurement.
{"material": "Au(111) on C(0001) (graphite structure)", "family": "metal films on covalent crystals", "design": {"metal": "Au(111)", "substrate": "graphite(0001)"}, "interface": "Au(111) on C(0001) (graphite structure)", "metal_structure": "fcc", "model": "A clean film on a clean face, at 0 K. It is strained to a common cell with at least six of its atoms to a layer, and never to a smaller one or a multiple of that, even where the two lattices match, so it usually meets the face at many different sites. The work of adhesion is the work to part them, or twice the metal's surface energy if that is less. The contact angle follows from it by the Young–Dupré equation.", "method": "r²SCAN+rVV10 with PAW at 450 eV, in the DFT code. The learned potential PET-MAD searched for the face's reconstruction and the film's placing, and DFT relaxed the lowest that it found, with the ceramic's lower half held and the film's outer layers rigid. There is no dipole correction. The ceramic's surface energy is for a slab 50 Å thick, with four times the layers of the one under the film and all its atoms free, by r²SCAN+rVV10, with its own PAW datasets and a smooth cutoff centred on 450 eV, with a dipole correction and 0.05 eV of smearing. A slab half as thick gives the same within 1%. Each material's crystal, the ceramic's surface energy, the metal's and an insulator's band edges were calculated once beforehand, and aren't among this design's timed runs. The crystals and edges are from the DFT code, and a surface energy whose method isn't given above is from the DFT code.", "check_against_measurements": {"summary": "This method failed its check. The work of adhesion was compared with published wetting, mostly read at second hand. Nearly all is of liquid drops, whose works were divided by 0.78, the median ratio of the liquids' measured tensions to the calculated surface energies. On 27 pairs, changes were 0.65 J/m² off, where 0.45 was allowed and predicting none gives 0.61, and the values were 0.7 J/m² too high on average, perhaps because the measured faces were oxidised. Changes of metal on one crystal were 0.44 off, against 0.70, and changes of crystal 0.92, against 0.36. The angle was not scored, and the height and the barrier are unchecked. Only six of the listed crystals were compared, and no film of Sb, Bi or a compound.", "properties": {}}, "caution": "Some of these results are doubtful; see the notes after them.", "work_of_adhesion_J_per_m2": 0.52, "work_to_part_J_per_m2": 0.52, "work_to_part_before_sides_relax_J_per_m2": 0.52, "work_to_part_by_PET_MAD_J_per_m2": -0.03, "given_back_as_sides_relax_J_per_m2": {"film": 0.0, "ceramic": 0.0}, "contact_angle_degrees": 125, "metal_surface_energy_J_per_m2": 1.22, "ceramic_surface_energy_mean_of_both_faces_J_per_m2": 0.22, "first_layer_above_highest_ceramic_atom_angstrom": 3.4, "first_layer_to_nearest_ceramic_atom": {"Au–C": {"least_angstrom": 3.4, "mean_angstrom": 3.48, "film_atoms": 9, "film_atoms_near_the_least": 9, "near_means_within_angstrom": 0.35}}, "in_the_top_angstrom_of_a_cell_of_the_bare_face": "2 C", "area_angstrom2": 67.9, "film_principal_strains": [0.0177, 0.0177], "angle_as_laid_between_film_shortest_in_plane_bond_and_face_shortest_repeat_degrees": 13.9, "k_mesh": [3, 3, 1], "structure_relaxed_by_PET_MAD": {"cell_angstrom": [[-8.593, 2.126, 0.0], [2.455, -8.505, 0.0], [0.0, 0.0, 32.918]], "elements": ["C", "C", "C", "C", "C", "C", "C", "C", "C", "C", "C", "C", "C", "C", "C", "C", "C", "C", "C", "C", "C", "C", "C", "C", "C", "C", "C", "C", "C", "C", "C", "C", "C", "C", "C", "C", "C", "C", "C", "C", "C", "C", "C", "C", "C", "C", "C", "C", "C", "C", "C", "C", "C", "C", "C", "C", "C", "C", "C", "C", "C", "C", "C", "C", "C", "C", "C", "C", "C", "C", "C", "C", "C", "C", "C", "C", "C", "C", "C", "C", "C", "C", "C", "C", "C", "C", "C", "C", "C", "C", "C", "C", "C", "C", "C", "C", "C", "C", "C", "C", "C", "C", "C", "C", "Au", "Au", "Au", "Au", "Au", "Au", "Au", "Au", "Au", "Au", "Au", "Au", "Au", "Au", "Au", "Au", "Au", "Au", "Au", "Au", "Au", "Au", "Au", "Au", "Au", "Au", "Au", "Au", "Au", "Au", "Au", "Au", "Au", "Au", "Au", "Au"], "positions_angstrom": [[-3.719, -6.396, 5.5], [-4.947, -4.269, 5.5], [-6.174, -2.143, 5.5], [-7.402, -0.017, 5.5], [-1.264, -6.396, 5.5], [-2.492, -4.269, 5.5], [-3.719, -2.143, 5.5], [-4.947, -0.017, 5.5], [1.191, -6.396, 5.5], [-0.037, -4.269, 5.5], [-1.264, -2.143, 5.5], [-2.492, -0.017, 5.5], [-0.037, -0.017, 5.5], [-2.492, -5.687, 5.5], [-3.719, -3.561, 5.5], [-4.947, -1.434, 5.5], [-6.174, 0.692, 5.5], [-0.037, -5.687, 5.5], [-1.264, -3.561, 5.5], [-2.492, -1.434, 5.5], [-3.719, 0.692, 5.5], [-6.174, -3.561, 5.5], [-7.402, -1.434, 5.5], [-0.037, -1.434, 5.5], [1.191, -7.813, 5.5], [-4.947, -5.687, 5.5], [-3.683, -6.378, 9.065], [-4.91, -4.252, 9.065], [-6.138, -2.126, 9.065], [-7.365, 0.0, 9.065], [-1.228, -6.378, 9.065], [-2.455, -4.252, 9.065], [-3.683, -2.126, 9.065], [-4.91, 0.0, 9.065], [1.228, -6.378, 9.065], [0.0, -4.252, 9.065], [-1.228, -2.126, 9.065], [-2.455, 0.0, 9.065], [0.0, 0.0, 9.065], [-3.683, -4.961, 9.065], [-4.91, -2.835, 9.065], [-6.138, -0.709, 9.065], [-7.365, 1.418, 9.065], [-1.228, -4.961, 9.065], [-2.455, -2.835, 9.065], [-3.683, -0.709, 9.065], [-2.455, -7.087, 9.065], [1.228, -4.961, 9.065], [0.0, -2.835, 9.065], [-1.228, -0.709, 9.065], [-0.0, -7.087, 9.065], [-6.138, -4.961, 9.065], [-3.673, -6.389, 12.774], [-4.9, -4.263, 12.775], [-6.128, -2.137, 12.774], [-7.355, -0.011, 12.772], [-1.218, -6.389, 12.772], [-2.445, -4.263, 12.769], [-3.673, -2.137, 12.774], [-4.9, -0.011, 12.775], [1.238, -6.389, 12.774], [0.01, -4.263, 12.768], [-1.218, -2.137, 12.77], [-2.445, -0.011, 12.775], [0.01, -0.011, 12.775], [-2.445, -5.68, 12.772], [-3.673, -3.554, 12.774], [-4.9, -1.428, 12.776], [-6.128, 0.698, 12.775], [0.01, -5.68, 12.77], [-1.218, -3.554, 12.767], [-2.445, -1.428, 12.773], [-3.673, 0.698, 12.775], [-6.128, -3.554, 12.775], [-7.355, -1.428, 12.771], [0.01, -1.428, 12.772], [1.238, -7.807, 12.775], [-4.9, -5.68, 12.776], [-3.647, -6.378, 16.357], [-4.874, -4.252, 16.357], [-6.102, -2.126, 16.356], [-7.329, -0.001, 16.357], [-1.192, -6.378, 16.353], [-2.419, -4.252, 16.351], [-3.646, -2.126, 16.355], [-4.875, 0.0, 16.359], [1.262, -6.378, 16.356], [0.035, -4.252, 16.35], [-1.192, -2.126, 16.352], [-2.419, 0.0, 16.356], [-6.102, -6.379, 16.358], [-3.647, -4.96, 16.355], [-4.875, -2.835, 16.355], [-6.102, -0.709, 16.358], [-7.329, 1.418, 16.358], [-1.192, -4.96, 16.349], [-2.419, -2.835, 16.351], [-3.647, -0.708, 16.357], [-2.42, -7.086, 16.357], [1.263, -4.961, 16.353], [0.036, -2.835, 16.351], [-1.191, -0.709, 16.355], [0.036, -7.087, 16.354], [-6.102, -4.961, 16.358], [-0.294, -6.186, 20.297], [-1.939, -0.516, 20.294], [-6.026, -4.773, 20.288], [-1.122, -3.353, 20.296], [-7.668, 0.902, 20.293], [-3.163, -5.485, 20.294], [-6.846, -1.93, 20.296], [-4.8, 0.188, 20.29], [-3.986, -2.647, 20.295], [-1.938, -6.663, 22.696], [-3.577, -0.993, 22.696], [0.926, -7.371, 22.696], [-2.758, -3.828, 22.696], [-0.712, -1.701, 22.696], [-4.804, -5.953, 22.696], [0.107, -4.535, 22.696], [-6.44, -0.282, 22.696], [-5.623, -3.119, 22.696], [-6.034, 1.369, 25.051], [-5.215, -1.466, 25.051], [-3.17, 0.66, 25.051], [-4.397, -4.301, 25.051], [-2.351, -2.174, 25.051], [-0.305, -0.048, 25.051], [-1.533, -5.009, 25.051], [0.513, -2.883, 25.051], [1.332, -5.718, 25.051], [-0.305, -6.191, 27.418], [-1.942, -0.521, 27.418], [-6.034, -4.773, 27.418], [-1.124, -3.356, 27.418], [-7.67, 0.897, 27.418], [-3.17, -5.482, 27.418], [-6.852, -1.938, 27.418], [-4.806, 0.188, 27.418], [-3.988, -2.647, 27.418]]}, "structure_relaxed_by_DFT": {"cell_angstrom": [[-8.593, 2.126, 0.0], [2.455, -8.505, 0.0], [0.0, 0.0, 32.918]], "elements": ["C", "C", "C", "C", "C", "C", "C", "C", "C", "C", "C", "C", "C", "C", "C", "C", "C", "C", "C", "C", "C", "C", "C", "C", "C", "C", "C", "C", "C", "C", "C", "C", "C", "C", "C", "C", "C", "C", "C", "C", "C", "C", "C", "C", "C", "C", "C", "C", "C", "C", "C", "C", "C", "C", "C", "C", "C", "C", "C", "C", "C", "C", "C", "C", "C", "C", "C", "C", "C", "C", "C", "C", "C", "C", "C", "C", "C", "C", "C", "C", "C", "C", "C", "C", "C", "C", "C", "C", "C", "C", "C", "C", "C", "C", "C", "C", "C", "C", "C", "C", "C", "C", "C", "C", "Au", "Au", "Au", "Au", "Au", "Au", "Au", "Au", "Au", "Au", "Au", "Au", "Au", "Au", "Au", "Au", "Au", "Au", "Au", "Au", "Au", "Au", "Au", "Au", "Au", "Au", "Au", "Au", "Au", "Au", "Au", "Au", "Au", "Au", "Au", "Au"], "positions_angstrom": [[-3.719, -6.396, 5.5], [-4.947, -4.269, 5.5], [-6.174, -2.143, 5.5], [-7.402, -0.017, 5.5], [-1.264, -6.396, 5.5], [-2.492, -4.269, 5.5], [-3.719, -2.143, 5.5], [-4.947, -0.017, 5.5], [1.191, -6.396, 5.5], [-0.037, -4.269, 5.5], [-1.264, -2.143, 5.5], [-2.492, -0.017, 5.5], [-0.037, -0.017, 5.5], [-2.492, -5.687, 5.5], [-3.719, -3.561, 5.5], [-4.947, -1.434, 5.5], [-6.174, 0.692, 5.5], [-0.037, -5.687, 5.5], [-1.264, -3.561, 5.5], [-2.492, -1.434, 5.5], [-3.719, 0.692, 5.5], [-6.174, -3.561, 5.5], [-7.402, -1.434, 5.5], [-0.037, -1.434, 5.5], [1.191, -7.813, 5.5], [-4.947, -5.687, 5.5], [-3.683, -6.378, 9.065], [-4.91, -4.252, 9.065], [-6.138, -2.126, 9.065], [-7.365, 0.0, 9.065], [-1.228, -6.378, 9.065], [-2.455, -4.252, 9.065], [-3.683, -2.126, 9.065], [-4.91, 0.0, 9.065], [1.228, -6.378, 9.065], [0.0, -4.252, 9.065], [-1.228, -2.126, 9.065], [-2.455, 0.0, 9.065], [0.0, 0.0, 9.065], [-3.683, -4.961, 9.065], [-4.91, -2.835, 9.065], [-6.138, -0.709, 9.065], [-7.365, 1.418, 9.065], [-1.228, -4.961, 9.065], [-2.455, -2.835, 9.065], [-3.683, -0.709, 9.065], [-2.455, -7.087, 9.065], [1.228, -4.961, 9.065], [0.0, -2.835, 9.065], [-1.228, -0.709, 9.065], [0.0, -7.087, 9.065], [-6.138, -4.961, 9.065], [-3.665, -6.382, 12.521], [-4.893, -4.256, 12.521], [-6.12, -2.13, 12.521], [-7.348, -0.004, 12.52], [-1.21, -6.382, 12.52], [-2.438, -4.256, 12.519], [-3.665, -2.13, 12.521], [-4.893, -0.004, 12.521], [1.245, -6.382, 12.521], [0.017, -4.256, 12.519], [-1.21, -2.13, 12.52], [-2.438, -0.004, 12.521], [0.017, -0.004, 12.521], [-2.438, -5.673, 12.52], [-3.665, -3.547, 12.52], [-4.893, -1.421, 12.521], [-6.12, 0.705, 12.521], [0.017, -5.673, 12.519], [-1.21, -3.547, 12.519], [-2.438, -1.421, 12.52], [-3.665, 0.705, 12.521], [-6.12, -3.547, 12.521], [-7.348, -1.421, 12.52], [0.017, -1.421, 12.52], [1.245, -7.8, 12.521], [-4.893, -5.673, 12.521], [-3.652, -6.38, 15.931], [-4.88, -4.253, 15.932], [-6.108, -2.127, 15.929], [-7.335, -0.002, 15.926], [-1.198, -6.379, 15.924], [-2.425, -4.253, 15.92], [-3.652, -2.127, 15.931], [-4.88, -0.001, 15.935], [1.257, -6.379, 15.928], [0.03, -4.253, 15.915], [-1.197, -2.128, 15.921], [-2.425, -0.001, 15.933], [-6.108, -6.38, 15.932], [-3.652, -4.962, 15.93], [-4.88, -2.836, 15.932], [-6.108, -0.71, 15.929], [-7.335, 1.416, 15.933], [-1.198, -4.962, 15.916], [-2.425, -2.836, 15.922], [-3.652, -0.71, 15.932], [-2.425, -7.088, 15.93], [1.257, -4.962, 15.923], [0.03, -2.836, 15.918], [-1.197, -0.71, 15.931], [0.03, -7.088, 15.929], [-6.108, -4.962, 15.936], [-0.306, -6.194, 19.337], [-1.942, -0.526, 19.334], [-6.035, -4.776, 19.332], [-1.123, -3.359, 19.341], [-7.67, 0.895, 19.336], [-3.17, -5.484, 19.336], [-6.853, -1.941, 19.337], [-4.805, 0.185, 19.332], [-3.988, -2.651, 19.335], [-1.943, -6.666, 21.67], [-3.579, -0.995, 21.669], [0.922, -7.374, 21.669], [-2.761, -3.829, 21.671], [-0.714, -1.703, 21.671], [-4.807, -5.955, 21.67], [0.104, -4.54, 21.672], [-6.442, -0.286, 21.669], [-5.625, -3.122, 21.669], [-6.034, 1.369, 23.978], [-5.215, -1.466, 23.978], [-3.169, 0.66, 23.978], [-4.397, -4.301, 23.978], [-2.351, -2.175, 23.978], [-0.305, -0.049, 23.978], [-1.533, -5.01, 23.978], [0.513, -2.884, 23.978], [1.332, -5.719, 23.978], [-0.305, -6.191, 26.345], [-1.942, -0.521, 26.345], [-6.034, -4.774, 26.345], [-1.123, -3.356, 26.345], [-7.67, 0.896, 26.345], [-3.169, -5.482, 26.345], [-6.852, -1.939, 26.345], [-4.806, 0.187, 26.345], [-3.988, -2.648, 26.345]]}, "notes_on_the_results": {"warnings": ["The ceramic itself would cleave for less than the work of adhesion, at 0.43 J/m².", "The film lies on a thinner slab than the surface energy is for, and wasn't tried on a thicker one.", "PET-MAD has no long-range dispersion, and widens the gaps between this crystal's layers. The lowest is held 6% too wide. DFT may have stopped before the upper ones closed, so a rise of the whole top layer isn't the film's doing, and the work to part may be a little low.", "The film lies far from the ceramic, and its relaxation tested each atom's force but not the net pull on the film. So it may lie a little high, which would make the work to part a little low."]}, "run_times": ["search of a film's placings with PET-MAD (140 atoms): 142 s on 16 vCPUs (AMD EPYC).", "r²SCAN+rVV10 relaxation of a slab, 5 runs (36 to 140 atoms): 52 to 504 s each on 16 vCPUs (AMD EPYC, Intel Xeon)."]}